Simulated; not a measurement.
{"series": "Scattering at PtSi(010), with one point defect in a cell", "what_changes": "the defect", "about": "These values are gathered from the members' own records, and the series may have further members that aren't given here. A pair of members is compared in the methods that have both. The methods disagree on it if two put it in opposite orders, each by more than any stated margin, and it's otherwise too close to tell if one is within that margin. Signs are counted likewise. A percentage is null where the mean size is within the margin. Agreement between methods doesn't show that they're right.", "quantities": [{"quantity": "drift_lost", "methods_and_checks": ["Plane-wave PAW DFT in the DFT code gave the probabilities with which the face reflects each Bloch state at the Fermi level of a half-infinite crystal into each other one. Boltzmann's equation then gave what that costs a current along the face, with the crystal's own band velocities and one mean free path for all states. Nothing is fitted. Structures were relaxed in r²SCAN (with rVV10 under a sheet), in cells about 1 nm wide, but for steps and ordered layers. A learned potential first relaxed any defects and roughness, and annealed or melted any cover that was laid at random, which may have ordered. All methods share those structures. Faces and their endings were chosen by their geometry, and not by their energies. drift_lost is 0 for a face that keeps every electron's velocity along it, and 1 for a diffuse one, and it passes 1 where electrons are turned back. One minus it is the specularity that gives a thick film the same resistivity under Fuchs' boundary condition on this crystal's own Fermi surface. That isn't the one that the free-electron formula would fit, nor the share that keeps its wavevector. The added resistivity times the thickness is for one such face on a film that is much thicker than the mean free path, and doesn't depend on that path. Both are means over the current's directions in the face, unless one is named. A point defect's cross-section is the rise in drift_lost over the flat bare face's, times the area for each defect. The atoms are frozen. Left out are roughness on scales beyond the cell, any conduction by surface states or by a covering layer itself, collisions while an electron lingers at the face, and a thin film's own quantised bands. This method missed its lab check. The main method differed from 14 measured rises in resistivity of thin single-crystal films, of 6 elemental metals, by a factor of 1.8 on average (all too low), with a guessed roughness or cover and the other face diffuse. In the one magnet it was over fourfold too low. It differed from 12 measured effects of covering or roughening a face by a factor of 2.0 on average, and on differences between one metal's covers did hardly better than predicting none. Nearly all of those measurements are from one laboratory. No compound has a firm check. Earlier calculations of scattering at faces missed too. For adsorbates in eight small cells, a cutoff of 570 eV, a thicker slab and a denser self-consistent mesh each moved drift_lost by at most 1.5%, four times the summed k-points by at most 3% (but one bare face's by 7%), and a deeper and finer relaxation by at most 6%. Cells 1.5 times as wide moved it by at most 3% for four rough faces and by +13% for an oxidised one, and raised four lone adsorbates' cross-sections by 0 to 23%. A smearing of 0.2 eV can itself change a face's reflections. Quantum wave packets, in tight-binding models fitted to DFT, were run on wide unrelaxed films 4 to 10 nm thick, with a lifetime of 15 fs. Their rise over the bulk's resistivity was the following multiple of this model's for the same finite film: 1.07 to 1.4 for rough Cu(111) and Cu(100), 1.4 to 1.6 for rough Rh(111), 1.6 to 2.4 for rough Mo(100), 0.8 to 0.9 for flat Cu(111), 1.2 to 1.3 for flat Rh(111), and 1.6 to 1.9 for flat Mo(100). On flat Cu(100) they gave a rise of 2 to 4%, where this model gives under 0.5%."], "members": [{"member": "flat and bare", "r²SCAN": 0.306, "PBEsol": 0.293, "LAK": 0.319, "PBEsol+SOC": 0.315}, {"member": "one adsorbed C in the cell", "note": "It has one in each 134 Å².", "r²SCAN": 0.751, "PBEsol": 0.734, "LAK": 0.749, "PBEsol+SOC": 0.746}, {"member": "one adsorbed Cl in the cell", "note": "It has one in each 134 Å².", "r²SCAN": 0.552, "PBEsol": 0.53, "LAK": 0.55, "PBEsol+SOC": 0.574}, {"member": "one adsorbed F in the cell", "note": "It has one in each 134 Å².", "r²SCAN": 0.544, "PBEsol": 0.521, "LAK": 0.544, "PBEsol+SOC": 0.568}, {"member": "one adsorbed H in the cell", "note": "It has one in each 134 Å².", "r²SCAN": 0.552, "PBEsol": 0.545, "LAK": 0.556, "PBEsol+SOC": 0.566}, {"member": "one adsorbed N in the cell", "note": "It has one in each 134 Å².", "r²SCAN": 0.702, "PBEsol": 0.674, "LAK": 0.714, "PBEsol+SOC": 0.687}, {"member": "one adsorbed O in the cell", "note": "It has one in each 134 Å².", "r²SCAN": 0.708, "PBEsol": 0.686, "LAK": 0.713, "PBEsol+SOC": 0.708}], "agreement": {"margin": 0.02, "all methods": {"on_each_member's_sign": {"agree": 7, "disagree": 0}, "on_each_pair's_order": {"agree": 17, "disagree": 0, "too_close_to_tell": 4}}, "PBEsol against r²SCAN": {"on_each_member's_sign": {"agree": 7, "disagree": 0}, "on_each_pair's_order": {"agree": 17, "disagree": 0, "too_close_to_tell": 4}, "mean_difference": -0.0189, "mean_absolute_difference_as_percent_of_the_mean_size": 3.2, "mean_absolute_difference_in_changes_between_members_as_percent_of_their_mean_size": 4.9}, "LAK against r²SCAN": {"on_each_member's_sign": {"agree": 7, "disagree": 0}, "on_each_pair's_order": {"agree": 17, "disagree": 0, "too_close_to_tell": 4}, "mean_difference": 0.00429, "mean_absolute_difference_as_percent_of_the_mean_size": 0.9, "mean_absolute_difference_in_changes_between_members_as_percent_of_their_mean_size": 4.3}, "PBEsol+SOC against r²SCAN": {"on_each_member's_sign": {"agree": 7, "disagree": 0}, "on_each_pair's_order": {"agree": 17, "disagree": 0, "too_close_to_tell": 4}, "mean_difference": 0.007, "mean_absolute_difference_as_percent_of_the_mean_size": 2.2, "mean_absolute_difference_in_changes_between_members_as_percent_of_their_mean_size": 10.2}}}]}